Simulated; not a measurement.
{"property": "how strain changes a hop's barrier", "host": "zinc-blende BAs", "formula": "BAs", "defect": "an interstitial Hf", "symbol": "Hf_i", "method": "Plane-wave PAW DFT, in a supercell of 256 sites with one k-point away from Γ, Gaussian smearing of 0.01 eV and no symmetry, at 0 K and without vibrations, dispersion or spin–orbit coupling. The starts are the lowest form and the highest saddle of the lowest path for long-range travel that a search with elastic bands had found in r²SCAN, without strain and with an older build. r²SCAN relaxed the atoms to 0.005 eV/Å without strain, and to 0.01 at each strain of the series. The saddle, to twice those forces, came from a minimum-mode search that tested its curvature and order once but not its ends, and was mostly followed by relaxations across that mode and our own Newton steps along it. HSE06, PBEsol and DD-r²SCAN each moved the atoms again, without strain. Each method has its own lattice and elastic constants, and its cutoff's middle is 450 eV in r²SCAN, 390 eV in HSE06, 390 eV in PBEsol and 450 eV in DD-r²SCAN. DD-r²SCAN is a dielectric-dependent global hybrid on r²SCAN, whose 10.7% of exact exchange is the inverse of r²SCAN's optical permittivity. Each relaxed cell was searched for lower electronic states. A strained one starts from the unstrained structure and magnetic order, so another form may come lower under strain. Dipoles come from the stress less the perfect supercell's, averaged over the defect's own symmetry.", "known_error": "This kind missed its check against measurements. The main methods missed five measured migration volumes, all small, by 93% of their mean size on average. Only one was in a host with a gap, germanium, where r²SCAN has the right sign but over twice the size. No saddle's anisotropy was checked. A migration volume can depend on the supercell's size, mostly in oxides and Ge. In r²SCAN a larger supercell changed 13 of 77 migration volumes by over 10% and 0.5 Å³, with a median of 19% among those. Ten of them were among the 32 in oxides, and two among the five in Ge.", "definitions": "Strain and stress are positive in tension. The conventional cell's a lies along x and its b in the plane of x and y, and tensors are listed as xx, yy, zz, yz, xz and xy. The elastic dipole is minus the formation energy's slope in the strain, with the atoms' chemical potentials fixed. The relaxation volume is that energy's slope in the pressure, where 1 Å³ is 6.24 meV/GPa. It's the crystal's change of volume at a fixed number of sites. An atom's listed neighbours are only its nearest, and may leave out bonds that are over about a tenth longer. The barrier is the saddle's energy over the lowest form's, which needn't lie beside it, and leaves out the defect's formation. The migration dipole is the saddle's less the mean over the lowest form's orientations, and a positive migration volume means that pressure raises the barrier. Under biaxial strain the crystal is a film on the named plane with a free face, and under uniaxial stress a bar along the named direction with free sides, both by linear elasticity. Slopes are for the printed orientation under each equivalent plane or direction. The series takes at each sign the one that lowers the energy most, as if the defect could turn, and does so for the form and the saddle separately, so it gives the easiest copy of this hop, which needn't be enough for long-range travel. The barrier's slopes hold only while a strain splits the lowest form's orientations by less than kT.", "notes": ["This charge needn't be the stable one at a given Fermi level.", "PBEsol has no value for the saddle, since an atom moved 0.82 Å from r²SCAN's structure."], "host_crystal": {"space_group": "F-43m", "a_b_c_Å": {"r²SCAN": [4.785, 4.785, 4.785], "HSE06": [4.771, 4.771, 4.771], "PBEsol": [4.768, 4.768, 4.768], "DD-r²SCAN": [4.773, 4.773, 4.773]}, "volume_per_atom_Å3": {"r²SCAN": 13.69, "HSE06": 13.58, "PBEsol": 13.55, "DD-r²SCAN": 13.6}, "bulk_modulus_GPa": {"r²SCAN": 140, "HSE06": 146, "PBEsol": 140, "DD-r²SCAN": 145}, "elastic_constants_in_r²SCAN_GPa": {"C11": 289, "C12": 66, "C44": 157}, "band_gap_eV": {"r²SCAN": 1.38, "HSE06": 1.82, "PBEsol": 1.08, "DD-r²SCAN": 1.87}, "gap_under_pressure_meV_per_GPa": {"r²SCAN": -7.0, "HSE06": -6.7, "PBEsol": -7.1, "DD-r²SCAN": -6.5}}, "lowest_form": {"charge": 0, "net_spin_μB": 0, "structure_in_r²SCAN": {"point_group_within_0.04_Å": "3m", "in_words": "One Hf lies between the sites, with 3 B at 2.21 Å, 1 B at 2.37 Å and 6 As at 2.55 to 2.67 Å. The host's other largest moves are B by 0.35 Å.", "nearest_atoms_Å": ["Hf 0.00 0.00 0.00", "B 0.99 1.40 1.40", "B -1.40 1.40 -0.99", "B -1.40 -0.99 1.40", "B 1.37 -1.37 -1.37", "As 0.13 -0.13 -2.54", "As 0.13 -2.54 -0.13", "As 2.54 -0.13 -0.13", "As -0.11 0.11 2.67", "As -2.67 0.11 0.11", "As -0.11 2.67 0.11"]}, "Bader_charges_and_volumes_in_r²SCAN": "Hf +1.37 e and 12.2 Å³; the perfect host's As -0.21 e and 18.7 Å³; the perfect host's B +0.21 e and 8.7 Å³", "elastic_dipole_eV": {"r²SCAN": [24.4, 24.4, 24.4, 12.8, -12.8, -12.8], "HSE06": [24.9, 24.9, 24.9, 12.8, -12.8, -12.8], "PBEsol": [22.7, 22.7, 22.7, 10.4, -10.4, -10.4], "DD-r²SCAN": [25.1, 25.1, 25.1, 13.2, -13.2, -13.2]}, "relaxation_volume_Å3": {"r²SCAN": 27.8, "HSE06": 27.4, "PBEsol": 25.9, "DD-r²SCAN": 27.7}}, "saddle": {"charge": 0, "net_spin_μB": 0, "structure_in_r²SCAN": {"point_group_within_0.04_Å": "1", "in_words": "One Hf has 1 B at 2.18 Å and 4 As at 2.45 to 2.61 Å, and lies 0.60 Å from a site of B, which in the perfect crystal has 4 neighbours at a mean 2.07 Å. One B lies between the sites, with 1 B at 1.56 Å, 1 As at 1.94 Å and 1 Hf at 2.18 Å. One As has 3 B at 1.94 to 1.99 Å and 1 Hf at 2.47 Å, and lies 0.73 Å from a site of As, which in the perfect crystal has 4 neighbours at a mean 2.07 Å. The host's other largest moves are As by 0.84 Å, B by 0.36 Å and As by 0.31 Å.", "nearest_atoms_Å": ["Hf -1.11 0.66 0.56", "B 0.78 0.58 -0.52", "As 0.34 -1.24 -0.03", "B 1.92 0.88 -1.55", "B 1.80 -1.97 1.08", "B -0.80 -1.99 -1.49", "As -2.34 2.38 -0.68", "As -1.97 -0.72 2.43", "As 0.53 1.89 2.17"]}, "Bader_charges_and_volumes_in_r²SCAN": "Hf +1.63 e and 13.8 Å³; B -0.47 e and 11.0 Å³; As -0.66 e and 19.1 Å³", "elastic_dipole_eV": {"r²SCAN": [26.9, 38.4, 26.0, -9.1, -4.0, 2.8], "HSE06": [28.7, 38.3, 27.1, -7.0, -3.3, 4.7], "DD-r²SCAN": [27.4, 39.8, 27.6, -9.9, -3.9, 2.6]}, "relaxation_volume_Å3": {"r²SCAN": 34.7, "HSE06": 34.5, "DD-r²SCAN": 34.9}}, "hop": {"largest_moves_between_its_ends": "Hf by (0.6, 1.5, 1.3) Å, As by (-0.8, -0.2, 0.6) Å and B by (0.5, -0.2, -0.7) Å", "barrier_eV": {"r²SCAN": 2.3, "HSE06": 2.27, "DD-r²SCAN": 2.3}, "migration_dipole_eV": {"r²SCAN": [2.5, 14.0, 1.6, -9.1, -4.0, 2.8], "HSE06": [3.9, 13.4, 2.2, -7.0, -3.3, 4.7], "DD-r²SCAN": [2.3, 14.7, 2.5, -9.9, -3.9, 2.6]}, "migration_volume_Å3": {"r²SCAN": 6.9, "HSE06": 7.2, "DD-r²SCAN": 7.2}, "slopes_of_the_barrier": {"meV_per_%_of_biaxial_strain": {"(0 0 1)": {"r²SCAN": -158, "HSE06": -162, "DD-r²SCAN": -159}, "(0 1 0)": {"r²SCAN": 23, "HSE06": 3, "DD-r²SCAN": 19}, "(1 0 0)": {"r²SCAN": -145, "HSE06": -138, "DD-r²SCAN": -161}}, "meV_per_%_of_strain_under_uniaxial_stress": {"[1 1 0]": {"r²SCAN": -107, "HSE06": -127, "DD-r²SCAN": -104}, "[1 -1 0]": {"r²SCAN": -49, "HSE06": -32, "DD-r²SCAN": -52}, "[1 0 -1]": {"r²SCAN": -29, "HSE06": -33, "DD-r²SCAN": -30}, "[0 1 1]": {"r²SCAN": 21, "HSE06": 4, "DD-r²SCAN": 21}, "[0 1 -1]": {"r²SCAN": -164, "HSE06": -139, "DD-r²SCAN": -180}, "[1 0 1]": {"r²SCAN": 52, "HSE06": 36, "DD-r²SCAN": 49}}}, "classical_rates_with_an_assumed_prefactor_of_1e13_per_s": {"at_400_°C": {"log10_of_hops_per_s": {"r²SCAN": -4.2, "HSE06": -4.0, "DD-r²SCAN": -4.2}, "factor_at_1_GPa_of_pressure": {"r²SCAN": 0.48, "HSE06": 0.46, "DD-r²SCAN": 0.46}, "range_of_the_methods_in_decades": 0.2}}}, "agreement_of_the_methods": "Each of the defect's volumes and slopes has 3 to 4 methods. Of the 12 that aren't close to zero, they agree on every sign, and their range is a median 16% of the largest size.", "series_in_r²SCAN": {"hydrostatic_pressure": {"volume_change_%": [-1.5, 0.0, 1.5], "pressure_GPa": [2.18, 0.0, -2.04], "lowest_form": {"change_in_formation_energy_meV": [372, 0, -360], "mean_distance_from_Hf_to_its_4_nearest_B_Å": [2.239, 2.251, 2.264]}, "saddle": {"change_in_formation_energy_meV": [463, 0, -453], "mean_distance_from_Hf_to_its_1_nearest_B_Å": [2.173, 2.181, 2.192]}, "barrier_eV": [2.394, 2.303, 2.21]}, "biaxial_strain_on_(0 0 1)_unless_another_is_named": {"strain_%": [-2.0, -1.0, 0.0, 1.0, 2.0], "stress_GPa": [-7.02, -3.38, 0.0, 3.12, 6.01], "volume_change_per_unit_strain": 1.54, "lowest_form": {"change_in_formation_energy_meV": [768, 380, 0, -372, -737], "mean_distance_from_Hf_to_its_4_nearest_B_Å": [2.224, 2.238, 2.251, 2.264, 2.276]}, "saddle": {"plane": ["(0 1 0)", "(0 1 0)", null, "(0 0 1)", "(0 0 1)"], "change_in_formation_energy_meV": [703, 353, 0, -546, -1112], "mean_distance_from_Hf_to_its_1_nearest_B_Å": [2.161, 2.171, 2.181, 2.176, 2.174]}, "barrier_eV": [2.238, 2.275, 2.303, 2.129, 1.927]}, "uniaxial_stress_along_[1 1 0]_unless_another_is_named": {"strain_%": [-1.0, 0.0, 1.0], "stress_GPa": [-3.29, 0.0, 3.1], "volume_change_per_unit_strain": 0.76, "lowest_form": {"direction": ["[1 1 0]", null, "[1 -1 0]"], "change_in_formation_energy_meV": [52, 0, -321], "mean_distance_from_Hf_to_its_4_nearest_B_Å": [2.251, 2.251, 2.264]}, "saddle": {"direction": ["[1 0 1]", null, "[0 1 -1]"], "change_in_formation_energy_meV": [132, 0, -378], "mean_distance_from_Hf_to_its_1_nearest_B_Å": [2.185, 2.181, 2.207]}, "barrier_eV": [2.382, 2.303, 2.245]}}, "run_times": ["r²SCAN relaxation and search for lower states of the perfect supercell, in the DFT code (256 atoms): 276 s on 16 vCPUs (AMD EPYC).", "r²SCAN relaxation and search for lower states, in the DFT code (257 atoms): 749 s on 16 vCPUs (AMD EPYC 9755).", "r²SCAN relaxations and searches for lower states under strain of the perfect supercell, in the DFT code, 7 runs (256 atoms): 374 to 2,230 s each on 16 vCPUs (AMD EPYC, Intel Xeon).", "r²SCAN relaxations and searches for lower states under strain, in the DFT code (257 atoms): 6,623 s on 16 vCPUs (Intel Xeon Platinum 8488C).", "r²SCAN saddle search and search for lower states, in the DFT code (257 atoms): 2,949 s on 16 vCPUs (Intel Xeon 6975P-C).", "r²SCAN saddle searches and searches for lower states under strain, in the DFT code (257 atoms): 11,746 s on 16 vCPUs (Intel Xeon 6975P-C).", "HSE06 relaxation and search for lower states of the perfect supercell, in the DFT code (256 atoms): 41 s on one H200.", "HSE06 relaxation and search for lower states, in the DFT code (257 atoms): 57 s on one H100.", "HSE06 saddle search and search for lower states, in the DFT code (257 atoms): 142 s on one H100.", "PBEsol relaxation and search for lower states of the perfect supercell, in the DFT code (256 atoms): 328 s on 16 vCPUs (AMD EPYC 9755).", "PBEsol relaxation and search for lower states, in the DFT code (257 atoms): 259 s on 16 vCPUs (AMD EPYC 9755).", "PBEsol saddle search and search for lower states, in the DFT code (257 atoms): 1,504 s on 16 vCPUs (Intel Xeon 6975P-C).", "DD-r²SCAN relaxation and search for lower states of the perfect supercell, in the DFT code (256 atoms): 54 s on one H200.", "DD-r²SCAN relaxation and search for lower states, in the DFT code (257 atoms): 84 s on one H100.", "DD-r²SCAN saddle search and search for lower states, in the DFT code (257 atoms): 128 s on one H100."]}